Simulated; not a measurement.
{"formula": "Y3O4Br", "space_group": "Cmcm", "property": "phonon spectrum", "method": {"name": "harmonic phonons by finite displacements in r²SCAN", "program": "The DFT code for the forces and phonopy 4.13 for the interpolation, with our own scripts for the force constants and sums", "known_error": "In our tests of r²SCAN on insulators without moments, the highest optical frequency at Γ, without any longitudinal shift, was typically 1.3% from the measured one (91 crystals) and the entropy at 298 K 1.2% (62), with nine in ten within about 6 and 4%, but one soft polar mode was 30% too low."}, "notes": ["The force constants are from frozen waves at 6 distinct wavevectors, on a superlattice that is at least 8 Å across.", "The LO–TO splitting is from Born charges and ε∞ found by perturbation theory with r²SCAN.", "The optical frequencies at Γ are without the shift of the longitudinal modes.", "The sums over the modes are given whether or not the crystal survives to each temperature, and leave out anharmonicity and thermal expansion.", "On a superlattice under 10 Å across the displacements at 0 K may be off by 5% or more.", "An instability between the calculated wavevectors could be missed, as could a weak one to a uniform strain.", "The Debye temperature is that of a Debye spectrum with the same mean frequency, and can lie far from the usual one, which rests on the sound waves.", "The dispersion's lines are in the reciprocal axes of the conventional cell, and run from Γ up to the wave that doubles the primitive cell. A point with * is interpolated, which is least sure for the lowest branches, and can make a real mode imaginary. At ζ = 0 the longitudinal modes have their shift for that direction. On a superlattice under 10 Å across, a low mode with * can be off by half or more, as one was in our test of HfVGe. Here the interpolation may well make the lowest modes too soft.", "Wavevectors q are in the reciprocal axes of the conventional cell. After ≡ comes the shortest equivalent one.", "The remaining notes are on the crystal's structure and ground state.", "The gap in r²SCAN is typically 20 to 30% too narrow, by our tests."], "caution": "Some of these results are doubtful; see the notes after them.", "structure": {"cell": {"a": 4.064, "b": 11.721, "c": 11.616}, "sites": [["Y", "4c", 0, 0.3819, 0.25], ["Y", "8f", 0, 0.3141, 0.603], ["O", "4c", 0, 0.5666, 0.25], ["O", "4c", 0, 0.809, 0.25], ["O", "8f", 0, 0.27, 0.0896], ["Br", "4a", 0, 0, 0]], "relaxed_in": "r²SCAN", "starting_structure": "a calculated one from the Materials Project"}, "values": {"has_imaginary_modes": false, "highest_frequency_cm-1": 644, "optical_frequencies_at_gamma_cm-1": [48, 63, 65, 72, 82, 96, 103, 111, 117, 126, 144, 158, 162, 169, 170, 193, 201, 202, 206, 209, 260, 262, 295, 328, 334, 358, 361, 363, 368, 384, 407, 409, 423, 430, 438, 455, 475, 484, 500, 532, 535, 539, 574, 582, 593], "highest_longitudinal_frequency_at_gamma_cm-1": 628, "frequencies_at_zone_boundary_cm-1": {"q = (1, 0, 0) ≡ (0, 1, 0)": [34, 49, 58, 59, 66, 67, 94, 97, 103, 112, 117, 119, 147, 151, 154, 156, 156, 162, 165, 208, 210, 213, 217, 223, 265, 282, 323, 333, 357, 371, 377, 377, 385, 410, 422, 429, 445, 452, 454, 482, 506, 513, 526, 532, 539, 558, 621, 625], "q = (0, 0, 1/2)": [35, 35, 49, 49, 69, 69, 73, 73, 97, 97, 118, 118, 139, 139, 149, 149, 169, 169, 185, 185, 197, 197, 254, 254, 277, 277, 331, 331, 361, 361, 378, 378, 393, 393, 435, 435, 443, 443, 479, 479, 517, 517, 536, 536, 581, 581, 592, 592], "q = (1/2, 1/2, 0)": [58, 68, 79, 91, 99, 108, 108, 120, 123, 126, 141, 145, 159, 162, 165, 170, 186, 206, 238, 240, 251, 257, 265, 285, 289, 297, 306, 312, 333, 334, 341, 341, 377, 387, 388, 397, 398, 399, 435, 438, 488, 489, 566, 567, 574, 590, 638, 641], "q = (1, 0, 1/2) ≡ (0, 1, 1/2)": [59, 59, 61, 61, 67, 67, 80, 80, 115, 115, 122, 122, 136, 136, 152, 152, 156, 156, 198, 198, 210, 210, 216, 216, 277, 277, 329, 329, 371, 371, 386, 386, 393, 393, 410, 410, 442, 442, 480, 480, 509, 509, 536, 536, 542, 542, 623, 623], "q = (1/2, 1/2, 1/2)": [63, 63, 85, 85, 105, 105, 109, 109, 122, 122, 149, 149, 162, 162, 178, 178, 195, 195, 216, 216, 265, 265, 277, 277, 293, 293, 308, 308, 335, 335, 338, 338, 385, 385, 390, 390, 413, 413, 420, 420, 491, 491, 565, 565, 584, 584, 639, 639]}, "dispersion_cm-1": {"(ζ, 0, 0)": {"ζ = 0": [0, 0, 0, 48, 63, 72, 82, 83, 96, 103, 111, 117, 126, 144, 158, 162, 169, 170, 198, 201, 202, 206, 209, 260, 261, 295, 328, 334, 358, 361, 363, 368, 407, 409, 423, 430, 438, 455, 475, 484, 500, 515, 535, 539, 574, 582, 593, 596], "ζ = 1/2*": [58, 68, 82, 92, 100, 105, 113, 119, 127, 127, 138, 140, 144, 160, 166, 170, 194, 222, 232, 247, 247, 249, 256, 289, 293, 296, 302, 316, 325, 339, 340, 341, 381, 384, 388, 392, 398, 404, 434, 439, 486, 494, 567, 568, 574, 585, 637, 643], "ζ = 1": [34, 49, 58, 59, 66, 67, 94, 97, 103, 112, 117, 119, 147, 151, 154, 156, 156, 162, 165, 208, 210, 213, 217, 223, 265, 282, 323, 333, 357, 371, 377, 377, 385, 410, 422, 429, 445, 452, 454, 482, 506, 513, 526, 532, 539, 558, 621, 625]}, "(0, ζ, 0)": {"ζ = 0": [0, 0, 0, 48, 63, 65, 74, 82, 96, 103, 111, 126, 133, 144, 158, 162, 169, 170, 193, 201, 202, 206, 209, 260, 262, 295, 328, 334, 358, 363, 364, 368, 384, 407, 409, 423, 430, 455, 475, 484, 500, 532, 533, 539, 550, 582, 593, 628], "ζ = 1/2*": [22, 35, 53, 62, 65, 69, 84, 90, 103, 103, 111, 117, 126, 139, 153, 157, 162, 168, 200, 202, 204, 206, 219, 243, 259, 290, 325, 333, 356, 368, 370, 375, 385, 410, 421, 423, 425, 454, 463, 484, 504, 532, 533, 539, 549, 552, 611, 625], "ζ = 1": [34, 49, 58, 59, 66, 67, 94, 97, 103, 112, 117, 119, 147, 151, 154, 156, 156, 162, 165, 208, 210, 213, 217, 223, 265, 282, 323, 333, 357, 371, 377, 377, 385, 410, 422, 429, 445, 452, 454, 482, 506, 513, 526, 532, 539, 558, 621, 625]}, "(0, 0, ζ)": {"ζ = 0": [0, 0, 0, 55, 63, 65, 72, 82, 101, 103, 111, 117, 126, 144, 158, 162, 169, 170, 193, 201, 202, 206, 209, 260, 261, 295, 328, 334, 361, 363, 368, 384, 390, 409, 423, 430, 438, 455, 475, 484, 499, 532, 535, 539, 574, 582, 593, 593], "ζ = 1/4*": [18, 27, 42, 53, 60, 66, 72, 79, 88, 110, 115, 125, 131, 133, 151, 166, 170, 174, 176, 195, 197, 200, 236, 259, 265, 290, 329, 333, 360, 362, 371, 386, 387, 402, 431, 432, 437, 452, 476, 483, 504, 529, 533, 538, 575, 586, 588, 594], "ζ = 1/2": [35, 35, 49, 49, 69, 69, 73, 73, 97, 97, 118, 118, 139, 139, 149, 149, 169, 169, 185, 185, 197, 197, 254, 254, 277, 277, 331, 331, 361, 361, 378, 378, 393, 393, 435, 435, 443, 443, 479, 479, 517, 517, 536, 536, 581, 581, 592, 592]}}, "density_of_states": {"bin_width_cm-1": 40, "percent_of_modes": [0, 9, 11, 8, 9, 7, 6, 5, 7, 8, 8, 4, 4, 4, 5, 4, 0]}, "mean_frequency_cm-1": 291, "mean_frequency_by_element_cm-1": {"Y": 196, "O": 413, "Br": 86}, "debye_temperature_of_the_mean_frequency_K": 558, "widest_gap_cm-1": 0, "zero_point_energy_meV_per_atom": 54.1, "vibrational_free_energy_meV_per_atom": {"50 K": 54, "100 K": 51, "200 K": 39, "298 K": 18, "600 K": -84, "1000 K": -277}, "vibrational_entropy_J_per_K_mol_atoms": {"50 K": 2.3, "100 K": 7.2, "200 K": 16.6, "298 K": 24.2, "600 K": 39.8, "1000 K": 52.2}, "isochoric_heat_capacity_J_per_K_mol_atoms": {"50 K": 4.5, "100 K": 10.0, "200 K": 17.2, "298 K": 20.6, "600 K": 23.7, "1000 K": 24.5}, "isochoric_specific_heat_at_298_K_J_per_g_K": 0.401, "mean_on_site_force_constant_N_per_m": {"Y": 250, "O": 177, "Br": 42}, "rms_displacement_along_one_axis_at_298_K_Å": null, "rms_displacement_along_one_axis_at_0_K_Å": {"Y": 0.035, "O": 0.056, "Br": 0.052}, "rms_displacement_by_axis_at_298_K_Å": null}, "ground_state": {"method": "r²SCAN", "program": "dft", "energy_above_hull_meV_per_atom": 0, "magnetic_order": "none"}, "notes_on_the_results": {"notes": ["The zone's boundary is listed only where a wave doubles the cell. The softest mode there has 84% of its kinetic energy on Y and 16% on O, and moves the atoms mostly along a.", "The spectrum has no gap wider than 6 cm⁻¹.", "In the interpolation, a few waves near zero frequency give 13% of the atoms' mass-weighted mean square displacement when warm. So the displacements at 298 K are unsettled and may be far off, and those at 0 K and the sums at 50 to 200 K are less sure than the rest."]}, "run_times": {"this_property": ["r²SCAN single point, 19 runs (16 atoms, 40 k-points): 12 to 19 s each on 4 vCPUs (AMD EPYC), summing to 4.9 min.", "r²SCAN single point, 53 runs (32 atoms, 20 k-points): 8 to 14 s each on 16 vCPUs (AMD EPYC), summing to 9.7 min.", "r²SCAN DFPT permittivity and Born charges with their ground state (16 atoms, 40 k-points, further k-points of its own for the field's response): 18 s on 16 vCPUs (AMD EPYC).", "phonopy, phonon spectrum and thermal properties from given force constants (16 atoms): 4 s on 4 vCPUs (AMD EPYC).", "phonopy, phonon density of states from given force constants (16 atoms): 2 s on 4 vCPUs (AMD EPYC).", "phonopy, phonon dispersion from given force constants (16 atoms): 2 s on 4 vCPUs (AMD EPYC).", "Together these used 3.0 vCPU-hours."]}}